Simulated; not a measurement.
{"formula": "Rb2Cd2(SO4)3", "space_group": "P2_13", "property": "refractive index and optical absorption", "method": {"name": "r²SCAN by independent particles, moved to HSE06's gap, without excitons, local fields, phonons or spin–orbit coupling", "program": "dft", "known_error": "In our tests on 54 crystals with direct gaps over 1.2 eV, it missed the refractive index measured below the gap by 3% on average, while Abbe numbers were about a quarter too high, and absorption near the edge was often only half the measured."}, "notes": ["The remaining notes are on the crystal's structure and ground state.", "The gap in r²SCAN is typically 20 to 30% too narrow, by our tests."], "values": {"refractive_index_at_long_wavelengths": 1.61, "electronic_permittivity": 2.59, "refractive_index_at_589_nm": 1.62, "abbe_number": 74, "onset_of_direct_absorption_at_1_per_μm_eV": 6.82, "onset_above_band_gap_eV": 0.83, "onset_of_direct_absorption_at_10_per_μm_eV": 7.59, "direct_absorption_at_589_nm_per_μm": 0, "efficiency_of_an_ideal_solar_cell_0.5_μm_thick_by_direct_absorption_percent": 0.0}, "structure": {"cell": {"a": 10.402}, "sites": [["Rb", "4a", 0.0653, 0.0653, 0.0653], ["Rb", "4a", 0.3047, 0.3047, 0.3047], ["Cd", "4a", 0.5836, 0.5836, 0.5836], ["Cd", "4a", 0.8356, 0.8356, 0.8356], ["S", "12b", 0.0242, 0.7364, 0.1267], ["O", "12b", 0.0075, 0.599, 0.156], ["O", "12b", -0.0037, 0.8115, 0.2449], ["O", "12b", 0.0259, 0.9344, 0.78], ["O", "12b", 0.0827, 0.1579, 0.7614]], "relaxed_in": "r²SCAN", "starting_structure": "a measured one from the Crystallography Open Database"}, "measured": ["The measured refractive index is 1.59, on a powder (Swanson et al., NBS Monograph 25, Section 7, 1969).", "An index that is measured with visible or near-infrared light lies above its long-wavelength limit, and the more so the nearer the light is to the gap."], "ground_state": {"method": "r²SCAN", "program": "dft", "energy_above_hull_meV_per_atom": 0, "magnetic_order": "none"}, "notes_on_the_results": {"notes": ["Every transition is moved up by 1.23 eV, which makes the least direct gap 6.03 eV, as in HSE06. The band gap in HSE06 is 5.99 eV, and without phonons nothing is absorbed between the two.", "The transition across r²SCAN's least direct gap, at Γ, is forbidden or nearly so: its Kane energy 2|p|²/m is under 0.01 eV. The first transition at that point whose mean Kane energy is 1 eV or more lies 1.45 eV higher.", "Direct absorption that is under 1 per μm, but can still matter in a thick piece, begins at the least direct gap of 6.03 eV.", "Up to 13 eV, the mean ε₂, smoothed by 0.1 eV, has peaks of 1.3 at 7.9 eV and 2.8 at 11.9 eV.", "The onsets share the error of HSE06's gap. In our tests on crystals other than halides to which it gave 4 to 6 eV, HSE06 missed 14 measured band gaps by 0.4 eV on average, nearly always too narrow, and 28 edges of absorption by as much, either way."]}, "run_times": {"this_property": ["HSE06 single point with band energies (76 atoms, 4 k-points, bands at 3 k-points): 32 s on 32 vCPUs (AMD EPYC).", "r²SCAN single point with independent-particle optics (76 atoms, 3×3×3 k-mesh, 531 bands, k·p interpolation between the k-points): 63 s on 16 vCPUs (AMD EPYC).", "r²SCAN single point with independent-particle optics (76 atoms, 3×3×3 k-mesh, 1 k-point for the optics, 146 empty bands): 30 s on 16 vCPUs (AMD EPYC).", "Together these used 42 vCPU-minutes."]}}